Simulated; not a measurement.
{"material": "amorphous SiO₂/largely crystalline HfO₂ with an oxide layer of 50% Nd and 50% Sc", "family": "dipole layers between amorphous silica and largely crystalline hafnia", "design": {"dopant": "Sc", "codopant": "Nd", "share": 50}, "added_cations_1e14_per_cm2": {"Nd": 3.63, "Sc": 3.63}, "method": "Learned potentials made this structure. NEP89 quenched the two films, and PET-MAD relaxed them, and then, with every mass set to 25 u, melted the middle of the stack at 5000 K, held it at 3200 K for 4.5 ps, cooled it to 1400 K in 9 ps and then to 100 K, and relaxed it. r²SCAN in our DFT code at 500 eV (PAW, Γ point, dipole correction) then relaxed it for up to 12 steps, towards 0.12 eV/Å. Atoms tagged 0 stayed where the potentials put them, and those tagged 2 moved as one body. The undoped stacks' and crystalline oxides' values were calculated beforehand in our DFT code, with the same PAW files. A threshold shift is the vacuum step of a blank, which is the same stack with a layer of HfO₂, less this stack's. The learned potential is poor for open 4f shells, so it melted La in place of Nd, and only the DFT relaxation tells the two apart. There Nd is trivalent, with its 4f electrons held in the core, so their levels are left out of the gap.", "check_against_measurements": "This method missed its check: for six elements, differences between mean shifts were 0.32 V off, where 0.25 was allowed and predicting no change gives 0.44. That supports a large change's direction, and not its size. The other quantities are unchecked. No measured shift was compared for Nd. Measured with Sc alone, in other stacks: −0.05 V for a whole film of its oxide, with fixed charge taken out (Adachi et al., ECS Transactions 11(4), 157, 2007).", "limits": "There is no silicon channel, gate metal or fixed charge, and the layer was put at the interface by hand. The potentials have no explicit long-range electrostatics. PET-MAD's energies favour large dipoles more than r²SCAN's do, so it probably exaggerates differences between layers. The slab's free faces can set its gap. The melt's height is fixed by an assumed volume for each oxide, which the added thickness mostly repeats.", "note": "This is one small glass. Its step scatters from glass to glass by 0.6 to 1.2 V, depending on the layer, so only the mean of many is a prediction. A state's shares are as our DFT code divides it among the atoms, and another division would give other shares.", "caution": "Some of these results are doubtful; see the notes after them.", "zero_of_the_shifts": "The blank only adds HfO₂ to HfO₂, which should shift nothing, yet its vacuum step lies 0.26 ± 0.05 V from that of the stack with no layer, for an unknown cause. So the zero of these shifts is unsure by about that much, and those from the blank were mostly more negative than the measured ones.", "threshold_shift_of_all_cells_V": {"mean": -0.433, "standard_error": 0.063, "cells": 128, "mean_from_the_stack_with_no_layer": -0.168}, "r2SCAN": {"vacuum_step_hafnia_less_silica_eV": -1.38, "slab_gap_eV": 4.111, "highest_filled_state_shares": {"O": 0.95, "Si": 0.02, "Hf": 0.02, "Nd": 0.0, "Sc": 0.01}, "lowest_empty_state_shares": {"O": 0.4, "Si": 0.0, "Hf": 0.59, "Nd": 0.0, "Sc": 0.01}, "threshold_shift_V": -0.547, "largest_force_left_eV_per_angstrom": 0.191, "dopants": {"Nd": {"effective_coordination_number": 5.47, "oxygen_bond_angstrom": 2.388, "share_of_its_oxygens_on_Si": 0.8, "share_of_its_oxygens_on_Hf": 0.15}, "Sc": {"effective_coordination_number": 4.37, "oxygen_bond_angstrom": 2.074, "share_of_its_oxygens_on_Si": 0.71, "share_of_its_oxygens_on_Hf": 0.29}}, "Si_O_Si_bridges": 37, "oxygens_on_one_Si": 22, "O_O_bonds": 0}, "structure_from_the_learned_potentials": {"cell_angstrom": [10.5, 10.5, 29.0], "elements": "O O O O Si O O Si Si Si O O Si O O O O Si Si O O O O O Si Si O Si O O O O O Si Si Si O Si Si Si Si O O O O O O Si O O O O O O O O O O Si Si Si O O Si O O Si O O O Si O O O O O Hf O O Hf O O O O Hf O O O O O O O Hf O Hf O Hf O O Hf O O Hf Hf Hf Hf O Hf Hf O O Hf O O Hf O O O O O O Hf Hf O Hf O O O O O Hf Hf Hf O O Hf O Hf O O Hf O O O Nd Nd O O Sc Nd O O O O Sc O O Nd O O O O Sc Sc", "tags": "10110100000110001001000101100101011111111000110110010101111011101001000121111222212212211111221112221112111221121212212121112112121222221221122211111111111111111111", "positions_angstrom": [[6.897, 6.423, 13.871], [8.428, 9.501, 7.376], [1.567, 2.454, 9.242], [3.663, 3.078, 14.995], [6.46, 1.243, 5.899], [4.328, 8.078, 16.345], [7.334, 5.438, 5.616], [0.918, 10.482, 6.413], [5.293, 10.36, 8.144], [8.407, 6.592, 6.075], [3.147, 2.494, 5.982], [6.999, 8.663, 15.389], [3.154, 9.28, 16.405], [2.041, 4.934, 5.952], [6.105, 4.55, 7.866], [6.341, 0.931, 7.492], [5.234, 10.274, 9.769], [0.314, 2.493, 8.226], [7.405, 8.448, 8.071], [1.869, 0.927, 11.478], [0.814, 1.424, 7.136], [8.409, 8.034, 5.244], [5.873, 8.886, 7.683], [4.467, 5.56, 9.64], [0.693, 5.272, 6.82], [5.118, 9.259, 11.087], [9.559, 9.985, 11.058], [3.574, 0.929, 6.028], [9.287, 2.164, 8.619], [5.043, 3.16, 10.204], [3.861, 0.274, 7.503], [3.785, 9.673, 11.946], [2.281, 0.068, 5.515], [9.217, 8.553, 10.492], [4.743, 4.157, 14.538], [10.4, 3.861, 14.712], [8.39, 5.976, 18.07], [1.212, 7.915, 8.471], [9.012, 2.877, 10.183], [8.492, 9.359, 15.638], [3.158, 0.535, 12.452], [7.872, 6.982, 7.567], [10.147, 10.115, 5.465], [5.003, 0.852, 5.229], [6.393, 9.221, 12.06], [2.755, 7.871, 8.979], [0.218, 3.897, 7.485], [4.22, 3.158, 11.646], [10.499, 2.724, 11.141], [9.927, 5.966, 6.049], [1.153, 6.205, 8.048], [4.729, 7.766, 10.635], [7.592, 0.254, 5.239], [5.288, 9.585, 18.336], [3.555, 4.084, 7.993], [4.871, 4.122, 12.805], [2.316, 6.348, 11.025], [9.036, 7.44, 11.709], [1.55, 2.359, 10.83], [6.264, 4.364, 6.234], [3.531, 6.832, 10.075], [8.007, 2.218, 11.221], [0.014, 7.895, 9.616], [4.898, 4.13, 8.906], [8.922, 4.486, 10.25], [6.743, 2.852, 5.784], [3.355, 4.049, 6.367], [3.529, 0.372, 16.511], [0.94, 9.397, 7.617], [4.732, 4.597, 5.679], [8.635, 9.6, 5.766], [7.818, 8.496, 9.63], [4.541, 9.503, 21.955], [3.109, 5.959, 18.095], [0.222, 9.583, 18.141], [5.858, 4.319, 19.858], [9.657, 4.27, 18.199], [7.31, 0.756, 23.715], [2.012, 9.501, 21.749], [0.77, 2.503, 23.337], [7.309, 7.759, 23.727], [3.154, 7.696, 20.118], [7.309, 4.252, 23.721], [4.866, 4.257, 23.764], [4.417, 0.958, 18.391], [4.866, 7.751, 23.766], [4.545, 2.505, 21.95], [8.239, 2.569, 17.996], [8.385, 0.861, 20.064], [8.435, 4.24, 20.009], [0.601, 4.272, 19.718], [0.424, 6.039, 17.873], [6.014, 2.504, 23.344], [9.788, 9.502, 21.958], [4.403, 4.29, 18.473], [9.386, 8.186, 16.327], [7.023, 2.579, 19.636], [4.868, 0.756, 23.766], [7.261, 6.012, 21.766], [6.013, 9.503, 23.347], [9.31, 3.889, 15.989], [0.274, 2.417, 17.994], [9.53, 0.709, 18.36], [0.764, 6.004, 23.34], [1.653, 2.491, 19.58], [1.612, 9.492, 19.648], [3.061, 2.651, 18.084], [3.426, 7.753, 22.235], [6.009, 6.004, 23.347], [2.759, 8.975, 18.005], [0.593, 7.72, 19.818], [8.674, 7.755, 22.248], [8.096, 2.24, 13.999], [7.259, 9.505, 21.762], [7.1, 6.023, 19.615], [4.543, 6.005, 21.947], [10.122, 4.257, 23.768], [5.591, 2.602, 17.974], [2.063, 7.756, 23.713], [5.864, 0.91, 19.889], [9.79, 6.007, 21.954], [1.704, 6.014, 19.626], [6.853, 9.556, 19.72], [3.117, 0.704, 19.931], [3.429, 4.254, 22.232], [5.902, 7.694, 19.901], [1.997, 8.78, 15.459], [2.016, 2.506, 21.749], [3.161, 4.284, 20.086], [2.063, 4.25, 23.706], [4.438, 7.7, 18.508], [3.431, 0.754, 22.232], [8.677, 4.256, 22.247], [10.123, 0.755, 23.766], [9.792, 2.507, 21.954], [0.768, 9.501, 23.339], [8.935, 9.494, 14.048], [8.68, 0.755, 22.244], [2.063, 0.751, 23.703], [4.343, 5.635, 15.079], [9.573, 7.789, 18.306], [2.013, 6.01, 21.753], [10.12, 7.752, 23.771], [7.265, 2.509, 21.76], [2.054, 6.525, 15.95], [0.187, 5.691, 11.301], [5.648, 6.048, 17.875], [0.577, 0.775, 19.899], [5.992, 6.871, 15.597], [7.508, 4.136, 12.828], [8.416, 7.654, 20.105], [0.481, 2.33, 14.532], [9.766, 4.509, 13.334], [8.619, 0.422, 16.279], [2.311, 1.792, 15.365], [8.197, 9.454, 18.326], [6.254, 3.795, 15.049], [9.588, 0.895, 12.837], [1.166, 4.77, 15.074], [4.32, 1.66, 12.208], [2.579, 0.556, 13.921], [2.616, 3.456, 11.409], [7.599, 8.169, 13.168], [7.751, 2.485, 15.868]]}, "structure_after_r2SCAN": {"cell_angstrom": [10.5, 10.5, 29.0], "elements": "O O O O Si O O Si Si Si O O Si O O O O Si Si O O O O O Si Si O Si O O O O O Si Si Si O Si Si Si Si O O O O O O Si O O O O O O O O O O Si Si Si O O Si O O Si O O O Si O O O O O Hf O O Hf O O O O Hf O O O O O O O Hf O Hf O Hf O O Hf O O Hf Hf Hf Hf O Hf Hf O O Hf O O Hf O O O O O O Hf Hf O Hf O O O O O Hf Hf Hf O O Hf O Hf O O Hf O O O Nd Nd O O Sc Nd O O O O Sc O O Nd O O O O Sc Sc", "tags": "10110100000110001001000101100101011111111000110110010101111011101001000121111222212212211111221112221112111221121212212121112112121222221221122211111111111111111111", "positions_angstrom": [[6.884, 6.372, 13.393], [8.428, 9.501, 7.376], [1.57, 2.471, 9.227], [3.87, 3.042, 14.854], [6.46, 1.243, 5.899], [4.439, 8.003, 15.814], [7.334, 5.438, 5.616], [0.918, 10.482, 6.413], [5.293, 10.36, 8.144], [8.407, 6.592, 6.075], [3.147, 2.494, 5.982], [7.138, 8.479, 15.069], [3.225, 9.178, 15.855], [2.041, 4.934, 5.952], [6.105, 4.55, 7.866], [6.341, 0.931, 7.492], [5.144, 10.292, 9.755], [0.314, 2.493, 8.226], [7.405, 8.448, 8.071], [1.798, 0.927, 11.428], [0.814, 1.424, 7.136], [8.409, 8.034, 5.244], [5.873, 8.886, 7.683], [4.489, 5.527, 9.699], [0.693, 5.272, 6.82], [5.008, 9.306, 11.083], [9.632, 10.093, 10.833], [3.574, 0.929, 6.028], [9.287, 2.164, 8.619], [5.056, 3.056, 10.095], [3.861, 0.274, 7.503], [3.657, 9.64, 11.956], [2.281, 0.068, 5.515], [9.281, 8.637, 10.382], [4.802, 4.17, 14.264], [10.446, 3.85, 14.394], [8.551, 5.886, 17.546], [1.259, 7.918, 8.435], [8.995, 2.902, 10.123], [8.599, 9.261, 15.265], [3.056, 0.54, 12.442], [7.872, 6.982, 7.567], [10.147, 10.115, 5.465], [5.003, 0.852, 5.229], [6.312, 9.365, 12.005], [2.793, 7.843, 8.953], [0.218, 3.897, 7.485], [4.247, 3.041, 11.527], [10.469, 2.78, 11.081], [9.927, 5.966, 6.049], [1.153, 6.205, 8.048], [4.73, 7.78, 10.637], [7.592, 0.254, 5.239], [5.426, 9.494, 17.794], [3.555, 4.084, 7.993], [5.025, 4.015, 12.593], [2.323, 6.363, 11.034], [9.125, 7.512, 11.587], [1.524, 2.376, 10.816], [6.264, 4.364, 6.234], [3.544, 6.821, 10.093], [7.97, 2.223, 11.116], [0.041, 7.889, 9.545], [4.898, 4.13, 8.906], [8.835, 4.508, 10.233], [6.743, 2.852, 5.784], [3.355, 4.049, 6.367], [3.602, 0.244, 16.104], [0.94, 9.397, 7.617], [4.732, 4.597, 5.679], [8.635, 9.6, 5.766], [7.828, 8.512, 9.62], [4.693, 9.402, 21.381], [3.264, 5.846, 17.503], [0.364, 9.495, 17.617], [6.02, 4.205, 19.242], [9.814, 4.234, 17.667], [7.462, 0.655, 23.14], [2.164, 9.4, 21.174], [0.922, 2.402, 22.763], [7.462, 7.658, 23.152], [3.311, 7.579, 19.556], [7.462, 4.151, 23.146], [5.019, 4.156, 23.189], [4.598, 0.874, 17.791], [5.019, 7.65, 23.192], [4.698, 2.404, 21.376], [8.501, 2.494, 17.545], [8.528, 0.729, 19.493], [8.593, 4.173, 19.48], [0.788, 4.142, 19.114], [0.594, 5.993, 17.34], [6.167, 2.402, 22.769], [9.941, 9.401, 21.383], [4.573, 4.199, 17.854], [9.593, 8.097, 15.818], [7.193, 2.475, 19.098], [5.02, 0.654, 23.192], [7.413, 5.911, 21.191], [6.166, 9.402, 22.772], [9.32, 3.95, 15.612], [0.581, 2.234, 17.276], [9.69, 0.625, 17.776], [0.917, 5.902, 22.765], [1.832, 2.369, 18.99], [1.756, 9.404, 19.088], [3.262, 2.565, 17.51], [3.579, 7.652, 21.66], [6.162, 5.903, 22.772], [2.822, 8.76, 17.44], [0.752, 7.627, 19.302], [8.826, 7.654, 21.674], [7.954, 2.383, 13.766], [7.412, 9.404, 21.187], [7.24, 5.942, 19.065], [4.696, 5.904, 21.372], [10.274, 4.156, 23.194], [5.861, 2.483, 17.309], [2.215, 7.655, 23.138], [6.012, 0.836, 19.324], [9.942, 5.906, 21.379], [1.882, 5.926, 19.058], [6.998, 9.463, 19.153], [3.27, 0.603, 19.329], [3.582, 4.153, 21.657], [6.046, 7.604, 19.34], [2.114, 8.618, 14.884], [2.169, 2.405, 21.174], [3.35, 4.199, 19.496], [2.216, 4.149, 23.132], [4.577, 7.623, 17.938], [3.584, 0.652, 21.658], [8.83, 4.154, 21.672], [10.275, 0.654, 23.192], [9.945, 2.406, 21.38], [0.921, 9.4, 22.764], [8.937, 9.474, 13.67], [8.832, 0.654, 21.669], [2.215, 0.65, 23.128], [4.26, 5.655, 14.598], [9.746, 7.692, 17.785], [2.166, 5.909, 21.179], [10.273, 7.65, 23.196], [7.418, 2.408, 21.185], [2.188, 6.418, 15.456], [0.144, 5.81, 11.091], [5.799, 5.976, 17.317], [0.722, 0.713, 19.352], [6.051, 6.702, 15.158], [7.573, 4.26, 12.541], [8.561, 7.561, 19.556], [0.328, 2.299, 14.088], [9.909, 4.737, 13.128], [8.748, 0.339, 15.847], [2.171, 2.12, 15.249], [8.329, 9.317, 17.757], [6.312, 4.155, 14.895], [9.438, 0.953, 12.668], [1.362, 4.343, 15.001], [4.299, 1.565, 12.116], [2.484, 0.734, 13.891], [2.652, 3.421, 11.375], [7.567, 8.177, 12.885], [7.625, 2.631, 15.604]]}, "notes_on_the_results": {"known_limit": "Where our DFT code holds a lanthanide's 4f shell in the core, it uses pslibrary's PAW files with an added f projector. That projector was set by agreement with VASP, so a repeat in VASP isn't wholly independent. "}, "run_times": ["melt and quench of 2 cells with the learned potential PET-MAD, 64 runs (164 atoms): 2,202 to 6,378 s each on 4 vCPUs (AMD EPYC, Intel Xeon).", "r²SCAN relaxation in our DFT code, 128 runs (164 atoms): 132 to 704 s each on 16 vCPUs (AMD EPYC, Intel Xeon).", "HSE06 single point in our DFT code, 4 runs (164 atoms): 435 to 778 s each on 16 vCPUs (AMD EPYC)."]}